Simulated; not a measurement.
{"material": "amorphous SiO₂/largely crystalline HfO₂ with an oxide layer of 75% Ge and 25% Zr", "family": "dipole layers between amorphous silica and largely crystalline hafnia", "design": {"dopant": "Zr", "codopant": "Ge", "share": 75}, "added_cations_1e14_per_cm2": {"Ge": 5.44, "Zr": 1.81}, "method": "Learned potentials made this structure. NEP89 quenched the two films, and PET-MAD relaxed them, and then, with every mass set to 25 u, melted the middle of the stack at 5000 K, held it at 3200 K for 4.5 ps, cooled it to 1400 K in 9 ps and then to 100 K, and relaxed it. r²SCAN at 500 eV (PAW, Γ point, dipole correction) then relaxed it for up to 12 steps, towards 0.12 eV/Å. Atoms tagged 0 stayed where the potentials put them, and those tagged 2 moved as one body. The undoped stacks' and crystalline oxides' values were calculated beforehand in the DFT code, with the same PAW files. A threshold shift is the vacuum step of a blank, which is the same stack with a layer of HfO₂, less this stack's.", "check_against_measurements": "This method missed its check: for six elements, differences between mean shifts were 0.32 V off, where 0.25 was allowed and predicting no change gives 0.44. That supports a large change's direction, and not its size. The other quantities are unchecked. No measured shift was compared for Ge. No measured shift was compared for Zr.", "limits": "There is no silicon channel, gate metal or fixed charge, and the layer was put at the interface by hand. The potentials have no explicit long-range electrostatics. PET-MAD's energies favour large dipoles more than r²SCAN's do, so it probably exaggerates differences between layers. The slab's free faces can set its gap. The melt's height is fixed by an assumed volume for each oxide, which the added thickness mostly repeats.", "note": "This is one small glass. Its step scatters from glass to glass by 0.6 to 1.2 V, depending on the layer, so only the mean of many is a prediction. A state's shares are as the DFT code divides it among the atoms, and another division would give other shares.", "zero_of_the_shifts": "The blank only adds HfO₂ to HfO₂, which should shift nothing, yet its vacuum step lies 0.26 ± 0.05 V from that of the stack with no layer, for an unknown cause. So the zero of these shifts is unsure by about that much, and those from the blank were mostly more negative than the measured ones. This layer's mean shift is negative from the blank and positive from the stack with no layer, so the calculation doesn't show which way it moves a threshold.", "threshold_shift_of_all_cells_V": {"mean": -0.076, "standard_error": 0.07, "cells": 124, "mean_from_the_stack_with_no_layer": 0.179}, "r2SCAN": {"vacuum_step_hafnia_less_silica_eV": -1.284, "slab_gap_eV": 4.242, "highest_filled_state_shares": {"Si": 0.0, "O": 0.94, "Hf": 0.03, "Ge": 0.0, "Zr": 0.01}, "lowest_empty_state_shares": {"Si": 0.03, "O": 0.57, "Hf": 0.14, "Ge": 0.25, "Zr": 0.01}, "threshold_shift_V": -0.557, "largest_force_left_eV_per_angstrom": 1.522, "dopants": {"Ge": {"effective_coordination_number": 4.22, "oxygen_bond_angstrom": 1.781, "share_of_its_oxygens_on_Si": 0.33, "share_of_its_oxygens_on_Hf": 0.52}, "Zr": {"effective_coordination_number": 5.8, "oxygen_bond_angstrom": 2.099, "share_of_its_oxygens_on_Si": 0.25, "share_of_its_oxygens_on_Hf": 0.75}}, "Si_O_Si_bridges": 42, "oxygens_on_one_Si": 13, "O_O_bonds": 0}, "structure_from_the_learned_potentials": {"cell_angstrom": [10.5, 10.5, 29.0], "elements": "Si O O O O Si Si O O O Si O Si O O Si Si O Si Si O O O O O O O Si O O Si O O O O O O O Si O Si Si O O Si O Si O O O O Si O O O O Si O O O Si O O Si O O Si O O Si Si Si O O O O Hf O O Hf Hf O O O O O Hf O O O O O Hf O O O Hf O O O O O O Hf O O Hf Hf Hf O O O O O Hf O O Hf Hf Hf O O Hf O O Hf O O O O Hf Hf O O Hf O Hf O Hf Hf O Hf Hf O O O O O O Ge O Zr O Ge Ge O O O O O O Ge O Ge O O Ge Zr", "tags": "111110100100100011010101010011010011110010011010100100100001111001011011112111211211121112121122212211112122121221111112222221212122112222122222111111111111111111111111", "positions_angstrom": [[5.308, 1.622, 16.776], [6.911, 1.104, 13.478], [2.698, 8.454, 10.483], [8.644, 9.856, 12.33], [6.852, 6.792, 12.91], [1.683, 9.349, 5.81], [9.267, 6.627, 9.532], [3.358, 4.165, 8.406], [4.925, 0.256, 5.568], [6.192, 9.258, 13.213], [9.61, 0.079, 5.995], [5.833, 0.377, 8.035], [3.921, 1.814, 11.364], [0.012, 7.313, 8.687], [5.95, 8.423, 5.238], [5.747, 9.278, 8.304], [8.96, 2.132, 9.804], [0.638, 3.913, 12.362], [7.364, 8.308, 6.082], [6.786, 3.371, 11.756], [2.105, 6.207, 7.654], [8.952, 5.611, 12.76], [8.967, 1.576, 5.816], [10.306, 1.411, 12.735], [4.511, 8.769, 7.359], [5.333, 8.747, 9.765], [7.072, 8.589, 7.666], [4.584, 9.181, 5.765], [9.48, 0.661, 10.271], [3.424, 0.238, 11.472], [1.116, 0.447, 8.115], [6.883, 4.898, 11.171], [8.209, 4.13, 6.507], [3.106, 8.949, 5.087], [8.302, 9.788, 14.883], [9.855, 5.474, 10.459], [7.871, 2.54, 10.926], [5.382, 2.542, 11.58], [8.014, 2.541, 6.739], [8.266, 6.064, 8.407], [7.54, 10.116, 13.487], [0.682, 6.831, 7.282], [0.907, 7.991, 6.204], [0.794, 9.754, 11.814], [5.619, 7.78, 13.102], [1.533, 2.036, 8.1], [9.93, 0.182, 11.786], [8.243, 2.182, 8.31], [1.738, 4.963, 10.165], [2.145, 10.183, 7.122], [6.48, 2.259, 6.331], [2.129, 9.892, 10.904], [10.131, 0.107, 7.552], [10.202, 5.732, 6.626], [7.143, 3.628, 13.386], [7.892, 6.78, 5.913], [8.597, 5.654, 6.857], [3.987, 2.076, 7.14], [8.492, 9.428, 5.675], [8.239, 7.26, 10.644], [0.402, 4.302, 10.827], [3.888, 6.42, 9.56], [10.264, 3.091, 9.927], [5.31, 1.259, 6.772], [0.48, 10.253, 5.116], [3.496, 2.133, 9.848], [3.064, 2.584, 8.338], [1.511, 0.013, 9.573], [4.591, 7.507, 11.903], [2.675, 5.5, 8.973], [4.153, 7.777, 10.383], [7.798, 6.138, 11.774], [5.127, 2.413, 15.127], [1.805, 0.525, 18.169], [1.862, 9.342, 22.099], [7.134, 7.95, 20.18], [5.479, 6.657, 19.784], [0.154, 2.813, 19.967], [8.86, 9.342, 22.098], [3.598, 9.706, 18.211], [1.728, 6.821, 19.849], [3.612, 9.016, 23.912], [2.124, 8.669, 19.247], [1.731, 3.027, 17.872], [0.089, 0.294, 20.245], [1.858, 1.369, 21.898], [8.445, 5.062, 14.562], [9.069, 2.825, 17.985], [3.586, 5.957, 20.112], [5.361, 4.09, 22.098], [8.765, 0.134, 18.326], [8.862, 4.094, 22.101], [0.093, 4.16, 18.457], [3.7, 0.998, 16.648], [3.611, 1.323, 23.852], [0.11, 6.575, 23.862], [3.613, 10.455, 22.381], [7.08, 5.384, 20.26], [7.111, 6.574, 23.857], [1.862, 4.094, 22.096], [10.364, 7.909, 19.858], [7.074, 0.332, 20.287], [10.475, 9.487, 16.761], [5.302, 1.824, 19.816], [0.114, 3.764, 23.911], [4.935, 8.472, 19.112], [5.361, 7.87, 23.488], [0.11, 10.457, 22.382], [7.265, 4.033, 17.959], [7.11, 3.764, 23.913], [0.174, 5.401, 20.176], [0.11, 9.018, 23.911], [8.859, 1.37, 21.901], [6.36, 6.039, 17.883], [0.318, 2.789, 14.05], [4.872, 7.384, 14.482], [3.634, 2.881, 20.005], [8.862, 1.628, 19.757], [8.735, 6.696, 19.74], [8.86, 7.87, 23.488], [8.862, 6.621, 21.904], [3.612, 6.574, 23.86], [5.36, 2.618, 23.487], [5.359, 1.369, 21.901], [0.111, 1.324, 23.854], [2.0, 1.801, 19.847], [7.109, 9.015, 23.912], [7.286, 3.879, 15.924], [5.359, 6.617, 21.904], [1.383, 6.074, 17.918], [8.861, 2.619, 23.487], [1.86, 7.871, 23.491], [6.323, 8.795, 16.879], [7.144, 2.798, 19.68], [0.111, 5.209, 22.388], [5.362, 9.34, 22.096], [3.612, 5.208, 22.386], [7.112, 1.323, 23.858], [0.267, 9.501, 18.669], [7.112, 5.206, 22.386], [1.86, 6.621, 21.907], [1.861, 2.619, 23.484], [7.112, 10.457, 22.384], [3.611, 3.765, 23.911], [8.94, 2.082, 14.894], [3.145, 2.373, 12.706], [4.227, 4.706, 13.729], [3.612, 0.315, 20.146], [2.957, 8.409, 16.86], [3.821, 6.039, 14.762], [8.418, 7.944, 18.068], [9.206, 0.416, 16.185], [8.919, 5.314, 18.212], [7.203, 7.308, 16.876], [2.046, 1.784, 16.635], [5.417, 2.908, 17.805], [0.625, 1.34, 15.72], [10.17, 4.394, 15.089], [2.334, 2.958, 15.146], [2.111, 6.552, 14.906], [7.991, 6.694, 15.518], [7.136, 2.329, 14.748], [3.877, 5.729, 16.517], [2.414, 6.768, 16.653], [6.849, 1.243, 16.255], [5.419, 0.47, 18.181], [3.79, 3.071, 14.162], [6.944, 9.412, 18.771]]}, "structure_after_r2SCAN": {"cell_angstrom": [10.5, 10.5, 29.0], "elements": "Si O O O O Si Si O O O Si O Si O O Si Si O Si Si O O O O O O O Si O O Si O O O O O O O Si O Si Si O O Si O Si O O O O Si O O O O Si O O O Si O O Si O O Si O O Si Si Si O O O O Hf O O Hf Hf O O O O O Hf O O O O O Hf O O O Hf O O O O O O Hf O O Hf Hf Hf O O O O O Hf O O Hf Hf Hf O O Hf O O Hf O O O O Hf Hf O O Hf O Hf O Hf Hf O Hf Hf O O O O O O Ge O Zr O Ge Ge O O O O O O Ge O Ge O O Ge Zr", "tags": "111110100100100011010101010011010011110010011010100100100001111001011011112111211211121112121122212211112122121221111112222221212122112222122222111111111111111111111111", "positions_angstrom": [[4.642, 2.13, 16.487], [6.408, 1.215, 13.191], [2.76, 8.462, 10.864], [8.56, 10.146, 12.319], [7.15, 6.6, 12.938], [1.683, 9.349, 5.81], [9.227, 6.694, 9.542], [3.358, 4.165, 8.406], [4.925, 0.256, 5.568], [6.297, 9.133, 13.001], [9.61, 0.079, 5.995], [5.833, 0.377, 8.035], [3.894, 1.846, 11.247], [0.012, 7.313, 8.687], [5.95, 8.423, 5.238], [5.747, 9.278, 8.304], [8.94, 2.181, 9.79], [0.705, 4.112, 12.288], [7.364, 8.308, 6.082], [6.629, 3.44, 11.505], [2.105, 6.207, 7.654], [8.878, 5.004, 12.987], [8.967, 1.576, 5.816], [10.083, 1.744, 12.766], [4.511, 8.769, 7.359], [5.279, 8.791, 9.77], [7.072, 8.589, 7.666], [4.584, 9.181, 5.765], [9.591, 0.784, 10.283], [3.444, 0.297, 11.532], [1.116, 0.447, 8.115], [7.053, 4.933, 10.947], [8.209, 4.13, 6.507], [3.106, 8.949, 5.087], [7.88, 10.329, 14.807], [9.643, 5.502, 10.629], [7.867, 2.556, 10.949], [5.341, 2.571, 11.066], [8.014, 2.541, 6.739], [8.266, 6.064, 8.407], [7.297, 10.357, 13.318], [0.682, 6.831, 7.282], [0.907, 7.991, 6.204], [0.804, 10.05, 11.94], [5.86, 7.612, 12.991], [1.533, 2.036, 8.1], [9.906, 0.417, 11.857], [8.243, 2.182, 8.31], [1.585, 5.089, 10.057], [2.145, 10.183, 7.122], [6.48, 2.259, 6.331], [2.131, 9.953, 10.988], [10.131, 0.107, 7.552], [10.202, 5.732, 6.626], [6.361, 3.842, 13.076], [7.892, 6.78, 5.913], [8.597, 5.654, 6.857], [3.987, 2.076, 7.14], [8.492, 9.428, 5.675], [8.308, 7.297, 10.775], [0.351, 4.368, 10.768], [3.816, 6.481, 9.567], [10.212, 3.205, 9.851], [5.31, 1.259, 6.772], [0.48, 10.253, 5.116], [3.346, 1.991, 9.767], [3.064, 2.584, 8.338], [1.538, -0.144, 9.547], [4.892, 7.23, 11.777], [2.675, 5.5, 8.973], [4.172, 7.777, 10.449], [8.117, 5.892, 11.747], [4.5, 2.803, 14.814], [1.106, 1.17, 17.874], [1.11, 10.033, 21.762], [6.403, 8.531, 19.876], [4.728, 7.294, 19.45], [-0.608, 3.456, 19.407], [8.109, 10.033, 21.76], [2.882, 10.321, 17.91], [0.968, 7.367, 19.464], [2.86, 9.707, 23.574], [1.414, 9.242, 18.89], [1.15, 3.682, 17.531], [-0.612, 0.971, 19.947], [1.106, 2.061, 21.56], [7.875, 5.407, 14.762], [8.202, 3.349, 17.571], [2.843, 6.566, 19.802], [4.609, 4.782, 21.76], [8.061, 0.725, 18.103], [8.11, 4.785, 21.764], [-0.691, 4.768, 17.666], [3.018, 1.533, 16.358], [2.859, 2.014, 23.514], [-0.642, 7.266, 23.525], [2.861, 11.146, 22.044], [6.316, 5.975, 19.892], [6.36, 7.265, 23.52], [1.11, 4.785, 21.759], [9.648, 8.528, 19.589], [6.303, 0.932, 19.972], [9.844, 10.201, 16.537], [4.537, 2.405, 19.5], [-0.638, 4.455, 23.573], [4.232, 9.099, 18.794], [4.609, 8.561, 23.15], [-0.642, 11.148, 22.045], [6.442, 4.664, 17.79], [6.358, 4.455, 23.575], [-0.571, 6.035, 19.74], [-0.642, 9.709, 23.573], [8.107, 2.061, 21.563], [5.615, 6.698, 17.561], [-0.384, 3.385, 13.833], [5.007, 7.311, 14.358], [2.913, 3.511, 19.7], [8.152, 2.302, 19.424], [8.049, 7.28, 19.408], [8.109, 8.561, 23.151], [8.11, 7.312, 21.566], [2.861, 7.265, 23.522], [4.609, 3.31, 23.15], [4.607, 2.06, 21.564], [-0.641, 2.015, 23.516], [1.225, 2.517, 19.497], [6.358, 9.706, 23.574], [6.459, 4.517, 15.736], [4.607, 7.308, 21.566], [0.677, 6.77, 17.451], [8.109, 3.31, 23.149], [1.108, 8.562, 23.154], [5.674, 9.392, 16.544], [6.389, 3.405, 19.44], [-0.64, 5.9, 22.051], [4.61, 10.032, 21.758], [2.86, 5.899, 22.049], [6.36, 2.014, 23.521], [-0.427, 10.12, 18.438], [6.36, 5.897, 22.048], [1.108, 7.312, 21.569], [1.11, 3.31, 23.146], [6.361, 11.148, 22.047], [2.859, 4.456, 23.574], [8.201, 2.83, 14.595], [3.062, 2.648, 12.367], [3.611, 5.133, 13.473], [2.894, 0.95, 19.82], [2.39, 9.01, 16.51], [3.474, 6.466, 14.571], [7.739, 8.548, 17.797], [8.556, 1.134, 16.069], [8.121, 5.89, 17.889], [6.551, 7.912, 16.564], [1.398, 2.376, 16.369], [4.686, 3.44, 17.49], [-0.136, 2.084, 15.57], [9.609, 4.854, 15.692], [1.701, 3.378, 14.761], [1.863, 7.244, 14.456], [7.571, 7.223, 15.398], [6.403, 2.595, 14.353], [3.218, 6.234, 16.308], [1.834, 7.395, 16.251], [6.205, 1.748, 15.968], [4.745, 1.024, 17.86], [3.184, 3.505, 13.838], [6.247, 9.993, 18.488]]}, "run_times": ["melt and quench of 2 cells with the learned potential PET-MAD, 64 runs (168 atoms): 2,061 to 5,232 s each on 4 vCPUs (AMD EPYC, Intel Xeon).", "r²SCAN relaxation, 128 runs (168 atoms): 105 to 713 s each on 16 vCPUs (AMD EPYC, Intel Xeon).", "HSE06 single point, 3 runs (168 atoms): 410 to 518 s each on 16 vCPUs (AMD EPYC)."]}